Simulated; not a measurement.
{"formula": "InI", "space_group": "Cmcm", "property": "shifts of the vibrations at Γ with pressure", "method": {"name": "harmonic modes at Γ, from force constants by displacements in r²SCAN+rVV10, in cells with 2% less and more volume, with the shape and atoms relaxed", "program": "The DFT code, with our own scripts for the modes and their slopes", "known_error": "In our tests on 14 insulators without moments, half of 62 measured slopes, all under 10 cm⁻¹ per GPa, were met within 0.4, and nine in ten within 1.1."}, "notes": ["A Grüneisen parameter is −d ln ν/d ln V, and a slope is that times the frequency over the bulk modulus, both at zero pressure and 0 K.", "Under 50 cm⁻¹ neither a Grüneisen parameter nor a slope counts as a value, since a small error in the forces can change them much.", "In our tests, two codes' Grüneisen parameters differed by up to 0.15 for lines above 170 cm⁻¹, and mostly by up to 0.4 for those from 90 to 150, and none under 90 was compared. For a line near 90 cm⁻¹ that pressure softens fast, they were −5.9 and −4.4.", "Polar modes are taken at their transverse frequencies.", "The values leave out spin–orbit coupling.", "The remaining notes are on the crystal's structure and ground state.", "The gap of a halide in r²SCAN+rVV10 is typically 25 to 35% too narrow, by our tests."], "caution": "The crystal's structure or ground state is in some doubt; see the notes after the results.", "structure": {"cell": {"a": 4.83, "b": 12.651, "c": 4.713}, "sites": [["In", "4c", 0, 0.0995, 0.25], ["I", "4c", 0, 0.353, 0.25]], "relaxed_in": "r²SCAN+rVV10", "starting_structure": "a measured one from the Crystallography Open Database"}, "values": {"highest_mode_slope_cm-1_per_GPa": 8.7, "highest_mode_gruneisen_parameter": 1.9, "least_gruneisen_parameter_of_modes_from_50_cm-1": 1.0, "modes": [{"frequency_cm-1": 20, "symmetry": "B1g", "allowed_in": "Raman", "gruneisen_parameter": null, "slope_cm-1_per_GPa": null, "kinetic_energy_and_motion": "In 97%"}, {"frequency_cm-1": 38, "symmetry": "B1u", "allowed_in": "infrared", "gruneisen_parameter": null, "slope_cm-1_per_GPa": null, "kinetic_energy_and_motion": "In 53%, I 47%"}, {"frequency_cm-1": 43, "symmetry": "B3g", "allowed_in": "Raman", "gruneisen_parameter": null, "slope_cm-1_per_GPa": null, "kinetic_energy_and_motion": "In 73%, I 27%"}, {"frequency_cm-1": 50, "symmetry": "B3u", "allowed_in": "infrared", "gruneisen_parameter": null, "slope_cm-1_per_GPa": null, "kinetic_energy_and_motion": "In 53%, I 47%"}, {"frequency_cm-1": 58, "symmetry": "B2u", "allowed_in": "infrared", "gruneisen_parameter": 1.0, "slope_cm-1_per_GPa": 3.1, "kinetic_energy_and_motion": "In 53%, I 47%"}, {"frequency_cm-1": 59, "symmetry": "Ag", "allowed_in": "Raman", "gruneisen_parameter": 2.0, "slope_cm-1_per_GPa": 6.2, "kinetic_energy_and_motion": "In 52%, I 48%"}, {"frequency_cm-1": 68, "symmetry": "B3g", "allowed_in": "Raman", "gruneisen_parameter": 2.9, "slope_cm-1_per_GPa": 10.3, "kinetic_energy_and_motion": "I 73%, In 27%"}, {"frequency_cm-1": 68, "symmetry": "B1g", "allowed_in": "Raman", "gruneisen_parameter": 2.5, "slope_cm-1_per_GPa": 9.1, "kinetic_energy_and_motion": "I 97%"}, {"frequency_cm-1": 89, "symmetry": "Ag", "allowed_in": "Raman", "gruneisen_parameter": 1.9, "slope_cm-1_per_GPa": 8.7, "kinetic_energy_and_motion": "I 52%, In 48%"}], "bulk_modulus_GPa": 19, "percent_change_of_axes_for_1_percent_of_volume": {"a": 0.22, "b": 0.35, "c": 0.43}}, "ground_state": {"method": "r²SCAN+rVV10", "program": "dft", "energy_above_hull_meV_per_atom": 0, "magnetic_order": "none"}, "notes_on_the_results": {"notes": ["A separate calculation of its harmonic spectrum, by frozen waves, found no imaginary mode at its own wavevectors.", "The remaining notes are on the crystal's structure and ground state.", "Learned potentials relaxed some other structures of this formula and put them higher, and DFT didn't calculate them, so one may still be lower."]}, "run_times": {"this_property": ["r²SCAN+rVV10 relaxation in a fixed cell, 6 runs (4 atoms, 256 k-points): from 13 s (1 step) to 24 s (4 steps) on 4 vCPUs (AMD EPYC), summing to 1.9 min.", "r²SCAN+rVV10 finite-difference Γ-point phonons with their ground state, 4 runs (4 atoms): from 26 s (160 k-points) to 73 s (560 k-points) on 16 vCPUs (Intel Xeon), summing to 3.7 min.", "Together these used 66 vCPU-minutes."]}}